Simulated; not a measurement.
{"formula": "Tl2ZnCl4", "space_group": "P2_1/m", "property": "relaxed structure and formation energy", "method": {"name": "r²SCAN+rVV10", "program": "our DFT code"}, "notes": ["The values with spin–orbit coupling rest on a further run, with no atom moved. All the others leave it out. In our tests on six compounds, our DFT code and VASP differed by 0.01 eV per atom on average in the coupling's effect on the formation energy.", "The hull is built from a list of measured and predicted phases of these elements, in the same method. Most of those were relaxed by a learned potential and then loosely by DFT, which in a few left the potential's cell as it was.", "Without spin–orbit coupling, which lowers free atoms of Tl, Pb, Bi and Po, the cohesive energy is too high.", "A label such as Tl1 counts that element's sites, in the structure's order.", "The formation energy is relative to hcp Tl, hcp Zn and Cl₂ molecules.", "Without spin–orbit coupling, the gap in r²SCAN+rVV10 of a halide of Tl or Pb is typically about 10% too narrow.", "With spin–orbit coupling a gap in r²SCAN+rVV10 is usually too narrow, so it needn't be nearer the real one than the gap without."], "values": {"formation_energy_eV_per_atom": -1.335, "energy_above_hull_meV_per_atom": 0, "cohesive_energy_eV_per_atom": 3.0, "band_gap_eV": 3.94, "gap_is_direct": false, "least_direct_gap_eV": 4.03, "density_g_per_cm3": 5.28, "volume_Å3_per_atom": 27.69, "magnetic_order": "none", "formation_energy_with_spin_orbit_eV_per_atom": -1.281, "band_gap_with_spin_orbit_eV": 3.64, "least_direct_gap_with_spin_orbit_eV": 3.72, "dimensions_of_bonding": 3, "is_polar": false, "nearest_neighbours_Å": {"Zn–Cl": 2.24, "Tl–Cl": 3.12}, "neighbours": {"Tl1": "8 Cl at 3.18 to 3.54 Å", "Tl2": "9 Cl at 3.12 to 3.63 Å and 1 Zn at 3.56 Å", "Zn": "4 Cl (1 at 2.24, 2 at 2.26 and 1 at 2.28 Å) [ZnCl₄ tetrahedron, angles 104 to 112°]", "Cl1": "1 Zn at 2.28 Å and 5 Tl at 3.22 to 3.63 Å", "Cl2": "1 Zn at 2.24 Å and 4 Tl (1 at 3.12, 1 at 3.18 and 2 at 3.54 Å)", "Cl3": "1 Zn at 2.26 Å and 4 Tl at 3.23 to 3.43 Å"}, "lowest_mixture_of_other_formulas": [{"formula": "Tl3ZnCl5", "space_group": "I4/mcm", "share_of_atoms": 0.857, "formation_energy_eV_per_atom": -1.317, "structure_is_from": "Alexandria"}, {"formula": "ZnCl2", "space_group": "P4_2/nmc", "share_of_atoms": 0.143, "formation_energy_eV_per_atom": -1.424, "structure_is_from": "the Materials Project"}], "energy_above_that_mixture_meV_per_atom": -2}, "structure": {"cell": {"a": 6.57, "b": 6.9, "c": 9.131, "beta": 110.53}, "sites": [["Tl", "2e", 0.1862, 0.25, 0.4103], ["Tl", "2e", 0.3125, 0.25, 0.972], ["Zn", "2e", 0.6948, 0.25, 0.7762], ["Cl", "2e", 0.864, 0.25, 0.0409], ["Cl", "2e", 0.9316, 0.25, 0.6498], ["Cl", "4f", 0.4695, 0.5075, 0.7084]], "relaxed_in": "r²SCAN+rVV10", "before_relaxation": {"source": "a calculated one from the Open Quantum Materials Database", "space_group": "P2_1", "cell": {"a": 7.176, "b": 7.259, "c": 8.847, "beta": 108.7}, "sites": [["Tl", "2a", 0.218, 0, 0.0501], ["Tl", "2a", 0.2686, 0.9929, 0.5666], ["Zn", "2a", 0.2233, 0.5361, 0.7965], ["Cl", "2a", 0.0095, 0.2677, 0.2722], ["Cl", "2a", 0.0366, 0.2739, 0.7435], ["Cl", "2a", 0.3999, 0.5702, 0.0606], ["Cl", "2a", 0.4158, 0.5611, 0.6359]]}}, "notes_on_the_results": {"notes": ["DFT reaches this structure both by itself and after a learned potential has taken the relaxation's first steps. No distortion of lower symmetry was looked for, except any that an order of spins or orbitals brings, so the crystal may be unstable against one.", "The crystal's relaxation began in space group P2_1 with 14 atoms in the primitive cell, and ended within 0.03 Å of the higher symmetry of space group P2_1/m.", "Through its 8 Cl, Tl1 shares faces with 2 Tl, edges with 6 Tl and 3 Zn, and corners with 7 Tl and 2 Zn. Through its 9 Cl, Tl2 shares faces with 4 Tl and 1 Zn, edges with 4 Tl and 3 Zn, and corners with 9 Tl. Through its 4 Cl, Zn shares a face with 1 Tl, edges with 6 Tl, and corners with 2 Tl.", "No other structure of this formula was found to lie lower.", "No moments survive from a start with parallel spins.", "The band gap is indirect, from the zone-boundary point k = (0.5, 0, 0) to a point near k = (0.5, 0.33, 0). At their nearest, the two edges' k-points lie 0.30 Å⁻¹ apart. The least direct gap lies at a point near k = (0.5, 0.3, 0). Here k is in the reciprocal axes of the conventional cell."], "on_the_method": {"known_error": "On compounds with a large volume per atom in our tests, it missed measured formation enthalpies by 0.06 eV per atom and volumes by 1.7% on average. Its competing phases and elements may have used any of our builds. Put on one zero, their energies agreed within 0.13 meV per atom in nine of ten, but about one magnetic run in fifty ended in another state."}}, "run_times": {"relaxation_and_ground_state": ["The learned potential PET-MAD, first guess at the structure, which DFT may not use (14 atoms): 11 s on 4 vCPUs (AMD EPYC).", "Our DFT code, r²SCAN+rVV10 single point, 3 runs (14 atoms): from 12 s (3×3×3 k-mesh) to 57 s (24 k-points, spin-polarised) on 4 vCPUs (Intel Xeon), summing to 2.0 min.", "Our DFT code, r²SCAN+rVV10 relaxation, 4 runs (14 atoms): from 8 s (3×3×3 k-mesh, 2 steps) to 22 s (96 k-points, 2 steps) on 16 vCPUs (Intel Xeon), summing to 56 s.", "Our DFT code, r²SCAN+rVV10 single point with band energies, 2 runs (14 atoms, 24 k-points): 9 s (bands at 26 k-points) and 17 s (bands at 86 k-points) on 16 vCPUs (Intel Xeon).", "Our DFT code, r²SCAN+rVV10 single point with band energies (14 atoms, 24 k-points, bands at 10 k-points): 36 s on 4 vCPUs (Intel Xeon).", "Our DFT code, r²SCAN+rVV10+SOC single point with band energies, 2 runs (14 atoms, 3×3×3 k-mesh): 37 s (bands at 16 k-points) and 38 s (with a search for the band edges over many further k-points) on 16 vCPUs (Intel Xeon).", "Together these used 53 vCPU-minutes."]}}